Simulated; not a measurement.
{"formula": "CaPdPtGa2", "space_group": "P4/nmm", "property": "optical response and colour of a metal", "method": {"name": "r²SCAN", "program": "dft", "known_error": "In our tests on 21 metals, its reflectance near 633 nm missed the measured one by 4 percentage points in the median, but by 19 to 28 in copper, TiN and AuAl₂, and in an earlier test by 38 in VN."}, "notes": ["The spectrum is that of independent particles, without local fields or spin–orbit coupling. The free electrons' damping isn't calculated, but taken as 0.1 eV. The transitions between bands are smeared by 0.1 eV, and their lifetimes, which would smooth peaks and dips, are left out.", "A reflectance is a flat surface's at normal incidence, and the colour is that of its mirror reflection in daylight. They and ε are means over polarisations. The film is free-standing and has that mean ε, and the sunlight is AM1.5G. The sphere is far smaller than the wavelength, and a value for a range is a mean over photon energy.", "The lowest plasmon is taken as the first energy at which ε₁ rises through zero with an ε₂ under 2, or under 5 if that zero is sharp. The strongest peak of energy loss can lie far higher. Over 8 eV ε₁ often grazes zero, so the plasmon can be many eV wide, and another zero could have counted. Its energy hasn't been tested against measurement."], "structure": {"origin_choice": 2, "cell": {"a": 4.209, "c": 10.561}, "sites": [["Ca", "2c", 0.25, 0.25, 0.2539], ["Pd", "2a", 0.75, 0.25, 0], ["Pt", "2c", 0.25, 0.25, 0.6358], ["Ga", "2b", 0.75, 0.25, 0.5], ["Ga", "2c", 0.25, 0.25, 0.8699]], "relaxed_in": "r²SCAN", "starting_structure": "a calculated one from the Open Quantum Materials Database"}, "values": {"unscreened_plasma_energy_of_free_electrons_eV": 4.28, "least_unscreened_plasma_energy_over_polarisations_eV": 3.72, "polarisation_of_plasmon_and_onset": "across c", "lowest_plasmon_eV": 13.68, "interband_onset_eV": null, "reflectance_percent": {"450 nm": 57, "550 nm": 67, "633 nm": 67, "650 nm": 68}, "permittivity_at_633_nm": {"ε1": -12, "ε2": 13}, "interband_ε2": {"0.5 eV": 107, "0.75 eV": 71, "1 eV": 41, "1.25 eV": 29, "1.5 eV": 23, "2 eV": 13, "3 eV": 6.3, "5 eV": 6.0}, "plasmonic_quality_−ε1/ε2_at_633_nm": 0.89, "colour_CIELAB": {"L*": 85, "a*": -2, "b*": 8, "C*": 8}, "sunlight_absorbed_by_an_opaque_piece_percent": 31, "daylight_through_a_10_nm_film_percent": 34, "width_of_hyperbolic_range_eV": 0.0, "absorption_of_a_small_sphere_in_water_um2_per_um3": {"400 to 700 nm": 28, "700 to 1350 nm": 4.3}, "mean_interband_ε2_from_800_to_2500_nm": 51}, "ground_state": {"method": "r²SCAN", "program": "dft", "energy_above_hull_meV_per_atom": 0, "magnetic_order": "none"}, "notes_on_the_results": {"notes": ["The free electrons' plasma energy is 4.28 eV (4.5 across c and 3.7 along c). The plasmon is given for light polarised across c, where the crystal conducts best. That polarisation's ε₁ first rises through zero at 4.59 eV, but with an ε₂ of 4.4 that is too damped to count as a plasmon. With such a loss a zero counts only if its width is under a fifth of its energy, and this one's width is more than that energy. The lowest zero that is sharp, or has little loss, is the plasmon at 13.68 eV.", "For light polarised across c, the ε₂ of the transitions between bands is already over 1 at 0.3 eV, the lowest energy that is looked at, so no onset is given. A clear window, in which it stays under 1 just above the plasmon, is looked for only where the plasmon lies under 5 eV.", "At 633 nm, by axis, ε is −7.0 + 14i across c and −22 + 13i along c. Depending on the polarisation, it reflects 60% across c and 82% along c, a contrast of 22 points.", "Between 0.5 and 5 eV, a small sphere of it in water absorbs with its most prominent peak at 2.98 eV, where its cross-section for each volume is 58 μm² per μm³ and ε is −3.0 + 3.3i for the polarisation that absorbs most. The sphere's plasmon needs ε₁ near −3.5 and a small ε₂.", "From 4.86 eV to 7.44 eV, ε₁ is negative for one polarisation and positive for another, and that is the widest of several such stretches. But to count as hyperbolic it has to be larger in size than ε₂ in both, and no such range is 0.05 eV wide. Within that stretch it comes nearest at 6.60 eV, where ε is 0.66 + 4.2i across c and −1.0 + 2.8i along c."]}, "run_times": {"this_property": ["r²SCAN single point with independent-particle optics (10 atoms, 300 k-points, 75-point k-mesh for the optics, 163 bands, k·p interpolation between the k-points): 79 s on 4 vCPUs (AMD EPYC)."]}}